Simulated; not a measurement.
{"formula": "Pb2CuO2Cl2", "space_group": "I4/mmm", "property": "orbital make-up of the electronic states", "method": {"name": "r²SCAN+U+rVV10 (U = 3 eV on Cu), with Löwdin's projections of the states", "program": "our DFT code", "known_error": "In our tests on eleven compounds of Cr to Ni, VASP's U, which acts on other orbitals than our DFT code's, gave the d states 1 to 9 points more of the valence edge, in one made the lowest empty state another band's, and moved the d states' centre up by up to 0.4 eV and the anion's p down by up to 0.6 in the five where those were compared, while another choice of orbitals often changes a share by 10 to 60% of itself."}, "notes": ["Our DFT code projects the states on free atoms' orbitals, made orthogonal by Löwdin's method, and our own script averages over energy, so counts and shares are approximate.", "A shell's centre is the mean energy of the middle 80% of its filled states, over all its element's atoms, and its marks are the means around their 10% and 90% points. Its count includes its share of the bonds, so a formally empty shell has one too.", "What a shell has below the lowest energy that is counted, as in the 2s bands of N, O and F, is left out, so its count can be short.", "Energies are from the valence-band top, and states are counted down to −12 eV, or −17 for Pb 6s. A shell may have gaps between its marks, so its centre is a mean and needn't be a level. Weight in a distant band can pull a mark far out, and the centre too.", "The U lowers the filled states of the shell that it acts on and raises the empty ones, so these figures depend on its size.", "The shares of the highest filled and the lowest empty state are means over any states that are degenerate with them. Those within 0.3 eV can differ, since a flatter band nearby can outweigh that state.", "The rest of the states lies in shells that aren't named, such as most elements' outer s, or in no orbital, as between the atoms. Most metals' empty p shells aren't projected on, so their neighbours' counts and shares take in part of that weight.", "These states are calculated without spin–orbit coupling, which would split Pb 6p.", "The remaining notes are on the crystal's structure and ground state.", "In our tests on ten oxides and oxychlorides of divalent Cu, the gap in r²SCAN with a U missed measured ones by 0.4 eV on average, and was from 1.0 too narrow to 0.4 too wide.", "r²SCAN+U+rVV10 can choose the wrong magnetic order, or give one to a crystal that really has none.", "Where Cu is beyond divalent, the gap and the moments can be false: r²SCAN with a U gave both to LaCuO₃, whose films are paramagnetic metals (Wang et al., arXiv:2504.07369, 2025)."], "caution": "The crystal's structure or ground state is in some doubt; see the notes after the results.", "values": {"filled_shells": {"Pb 6s": {"electrons_per_atom": 1.9, "centre_eV": -5.77, "lower_mark_eV": -7.6, "upper_mark_eV": -0.6}, "Pb 6p": {"electrons_per_atom": 1.0, "centre_eV": -3.05, "lower_mark_eV": -5.0, "upper_mark_eV": -1.0}, "Cu 3d": {"electrons_per_atom": 9.2, "centre_eV": -3.44, "lower_mark_eV": -5.2, "upper_mark_eV": -1.3}, "O 2p": {"electrons_per_atom": 5.0, "centre_eV": -2.38, "lower_mark_eV": -5.7, "upper_mark_eV": -0.5}, "Cl 3p": {"electrons_per_atom": 5.5, "centre_eV": -2.25, "lower_mark_eV": -4.2, "upper_mark_eV": -0.8}}, "shares_within_0.3_eV_of_the_valence_band_top_percent": {"O 2p": 47, "Cl 3p": 25, "Pb 6s": 17, "Cu 3d": 7, "Pb 6p": 2, "the rest": 2}, "shares_within_0.3_eV_of_the_conduction_band_bottom_percent": {"Cu 3d": 66, "O 2p": 18, "Cl 3p": 3, "Pb 6p": 1, "the rest": 12}, "shares_of_the_highest_filled_state_percent": {"O 2p": 50, "Cl 3p": 22, "Pb 6s": 19, "Cu 3d": 6, "Pb 6p": 1, "the rest": 1}, "shares_of_the_lowest_empty_state_percent": {"Cu 3d": 68, "O 2p": 13, "Cl 3p": 5, "Pb 6p": 1, "the rest": 14}}, "structure": {"cell": {"a": 3.976, "c": 15.868}, "sites": [["Pb", "4e", 0, 0, 0.393], ["Cu", "2a", 0, 0, 0], ["O", "4c", 0, 0.5, 0], ["Cl", "4e", 0, 0, 0.1796]], "relaxed_in": "r²SCAN+U+rVV10 (U = 3 eV on Cu)", "starting_structure": "a calculated one from the Materials Project"}, "ground_state": {"method": "r²SCAN+U+rVV10", "program": "our DFT code", "energy_above_hull_meV_per_atom": 32, "magnetic_order": "antiferromagnetic"}, "notes_on_the_results": {"notes": ["The remaining notes are on the crystal's structure and ground state.", "The electrons with a U may settle in several states, and this is the lowest that a search found in this cell."]}, "run_times": {"this_property": ["Our DFT code, r²SCAN+U+rVV10 single point with density of states (14 atoms, 5×5×5 k-mesh, 1,210-point k-mesh for the density of states, spin-polarised): 85 s on 16 vCPUs (Intel Xeon)."]}}